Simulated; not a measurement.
{"formula": "ThPtAs", "space_group": "P3m1", "property": "Bader charges", "method": {"name": "r²SCAN, with Bader's analysis of the density", "program": "our DFT code", "known_error": "In our tests on over 100 crystals, our DFT code's and VASP's mean charges of an element differed by 0.01 e in the median, and by about 0.3 e at most, in perchlorates, where our DFT code's match a calculation with all the electrons."}, "notes": ["A Bader charge is not an oxidation state: in a salt it's usually smaller, and in an alloy it also counts how the atoms share the space.", "Our own script averages the atoms' charges, and gives any maximum of the density on a bond between two like atoms of a non-metal or metalloid to those atoms.", "Electrons between the atoms, as in an electride, count as an atom's unless the density has a maximum there.", "The values leave out spin–orbit coupling."], "structure": {"cell": {"a": 4.312, "c": 4.055}, "sites": [["Th", "1a", 0, 0, 0], ["Pt", "1b", "1/3", "2/3", 0.443], ["As", "1c", "2/3", "1/3", 0.5311]], "relaxed_in": "r²SCAN", "starting_structure": "a calculated one from the Open Quantum Materials Database"}, "values": {"mean_charges_e": {"Th": 1.96, "Pt": -1.3, "As": -0.66}, "mean_basin_volumes_Å3": {"Th": 21.5, "Pt": 23.7, "As": 20.1}}, "ground_state": {"method": "r²SCAN", "program": "our DFT code", "energy_above_hull_meV_per_atom": 0, "magnetic_order": "none"}, "run_times": {"this_property": ["Our DFT code, r²SCAN single point with Bader charges (3 atoms, 3,888 k-points): 34 s on 4 vCPUs (Intel Xeon)."]}}